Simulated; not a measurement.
{"material": "amorphous B₀.₉Si₀.₁O₁.₅₅ on GaN", "family": "amorphous insulators on GaN and silicon carbide", "design": {"channel": "GaN", "host": "B", "guest": "Si", "share": 0.1, "nitrogen": 0}, "what": "one periodic stack of amorphous B₀.₉Si₀.₁O₁.₅₅ and GaN(0001), with two interfaces", "formula": "Ga120B48H18N120O91Si5", "method": "Quenched from the melt with the learned potential PET-MAD, and partly relaxed in r²SCAN with the channel's inner planes held. The barriers use this stack's line-up, HSE06 edges for the channel, and dielectric-dependent PBE0 edges for the vibrating glass. The channel is two mirrored halves, whose backs are capped with hydrogen and face each other across a gap.", "check_against_measurements": {"summary": "Barriers for holes were compared with 18 photoemission values from three groups, mostly of simple oxides on GaN. A change of insulator within one group's values was 0.63 eV off, against 1.03 eV for predicting no change, but among the metal oxides alone it was hardly better than predicting no change. Barriers for electrons failed the same check (1.6 eV off, no better than no change), and oxynitrides, the interface's own dipole and the other properties are unchecked.", "properties": {"barrier for holes": {"bar": "missed, with an error in a change of 0.63 eV, where 0.5 was allowed and predicting no change gives 1.03", "least_change_taken_as_resolved": "0.65 eV"}}, "failed": {"barrier for electrons": "an error in a change of 1.63 eV, against a bar of 0.50 and 1.60 for predicting no change"}}, "known_limit": "Against 12 measured cases on GaN and SiC, ten of this method's conduction edges were within about 0.8 eV, as often high as low. MgO's was about 3 eV too low, and that of an oxide of Al and Ti 1.5 eV too high. So a change in the barrier for electrons between insulators was no better than predicting none.", "caveats": ["By our own rule, a cell is partly crystallised if its cations' strongest Bragg peak is over half a perfect crystal's. Glassy ones have 0.15 to 0.4 of it, and some lie between.", "The hybrid's gaps of these glasses can miss those of real films by about 2 eV either way. Silica's is 9.9 eV against a measured 8.9 (Afanas'ev and Stesmans, 2000), and MgO's barriers on GaN are 2.3 eV for holes and 0.1 for electrons, against a measured 1.2 and 2.8 (Supardan and colleagues, 2019)."], "quench_ps": 13.8, "partly_crystallised": false, "strongest_bragg_peak_of_the_cations": 0.186, "barriers_ev": {"electrons": 4.402, "holes": 3.096}, "r2scan_gap_at_one_k_point_ev": 2.309, "largest_force_left_ev_angstrom": 0.045, "structure_from_learned_potential": {"lattice_angstrom": [[9.567, 5.524, 0.0], [-9.567, 5.524, 0.0], [0.0, 0.0, 49.029]], "sites_fractional": [["Ga", 0.9902, 0.4958, 0.5712], ["Ga", 0.1592, 0.8276, 0.5729], ["Ga", 0.9963, 0.0024, 0.5724], ["Ga", 0.1665, 0.3321, 0.5663], ["Ga", 0.3314, 0.67, 0.5717], ["Ga", 0.3443, 0.1663, 0.5729], ["Ga", 0.5047, 0.4994, 0.572], ["Ga", 0.6624, 0.8359, 0.5742], ["Ga", 0.5031, 0.0005, 0.5729], ["Ga", 0.6642, 0.3368, 0.5724], ["Ga", 0.8316, 0.6719, 0.5694], ["Ga", 0.8337, 0.163, 0.5735], ["N", 0.158, 0.6628, 0.5593], ["N", 0.3288, 0.9908, 0.5603], ["N", 0.1743, 0.1678, 0.56], ["N", 0.3351, 0.5013, 0.5606], ["N", 0.497, 0.8319, 0.5584], ["N", 0.5005, 0.3338, 0.5577], ["N", 0.6632, 0.6707, 0.5592], ["N", 0.8295, 0.9977, 0.5585], ["N", 0.6716, 0.1734, 0.5601], ["N", 0.8288, 0.5025, 0.5579], ["N", 0.003, 0.8398, 0.5589], ["N", 0.0003, 0.3331, 0.5588], ["Ga", 0.1653, 0.6666, 0.5194], ["Ga", 0.3329, 0.998, 0.5199], ["Ga", 0.168, 0.1651, 0.5191], ["Ga", 0.3354, 0.5019, 0.5191], ["Ga", 0.5008, 0.8338, 0.5194], ["Ga", 0.5006, 0.3333, 0.5188], ["Ga", 0.6661, 0.6683, 0.5194], ["Ga", 0.832, 0.9991, 0.5195], ["Ga", 0.6676, 0.1679, 0.52], ["Ga", 0.832, 0.4998, 0.5188], ["Ga", 0.0012, 0.8346, 0.5191], ["Ga", 0.9982, 0.3328, 0.5187], ["N", 0.0, 0.5, 0.5062], ["N", 0.1667, 0.8333, 0.5062], ["N", 0.0, 0.0, 0.5062], ["N", 0.1667, 0.3333, 0.5062], ["N", 0.3333, 0.6667, 0.5062], ["N", 0.3333, 0.1667, 0.5062], ["N", 0.5, 0.5, 0.5062], ["N", 0.6667, 0.8333, 0.5062], ["N", 0.5, 0.0, 0.5062], ["N", 0.6667, 0.3333, 0.5062], ["N", 0.8333, 0.6667, 0.5062], ["N", 0.8333, 0.1667, 0.5062], ["Ga", 0.0, 0.5, 0.4663], ["Ga", 0.1667, 0.8333, 0.4663], ["Ga", 0.0, 0.0, 0.4663], ["Ga", 0.1667, 0.3333, 0.4663], ["Ga", 0.3333, 0.6667, 0.4663], ["Ga", 0.3333, 0.1667, 0.4663], ["Ga", 0.5, 0.5, 0.4663], ["Ga", 0.6667, 0.8333, 0.4663], ["Ga", 0.5, 0.0, 0.4663], ["Ga", 0.6667, 0.3333, 0.4663], ["Ga", 0.8333, 0.6667, 0.4663], ["Ga", 0.8333, 0.1667, 0.4663], ["N", 0.1667, 0.6667, 0.4533], ["N", 0.3333, 1.0, 0.4533], ["N", 0.1667, 0.1667, 0.4533], ["N", 0.3333, 0.5, 0.4533], ["N", 0.5, 0.8333, 0.4533], ["N", 0.5, 0.3333, 0.4533], ["N", 0.6667, 0.6667, 0.4533], ["N", 0.8333, 1.0, 0.4533], ["N", 0.6667, 0.1667, 0.4533], ["N", 0.8333, 0.5, 0.4533], ["N", 0.0, 0.8333, 0.4533], ["N", 1.0, 0.3333, 0.4533], ["Ga", 0.1667, 0.6667, 0.4134], ["Ga", 0.3333, 1.0, 0.4134], ["Ga", 0.1667, 0.1667, 0.4134], ["Ga", 0.3333, 0.5, 0.4134], ["Ga", 0.5, 0.8333, 0.4134], ["Ga", 0.5, 0.3333, 0.4134], ["Ga", 0.6667, 0.6667, 0.4134], ["Ga", 0.8333, 1.0, 0.4134], ["Ga", 0.6667, 0.1667, 0.4134], ["Ga", 0.8333, 0.5, 0.4134], ["Ga", 0.0, 0.8333, 0.4134], ["Ga", 1.0, 0.3333, 0.4134], ["N", 0.0, 0.5, 0.4003], ["N", 0.1667, 0.8333, 0.4003], ["N", 0.0, 0.0, 0.4003], ["N", 0.1667, 0.3333, 0.4003], ["N", 0.3333, 0.6667, 0.4003], ["N", 0.3333, 0.1667, 0.4003], ["N", 0.5, 0.5, 0.4003], ["N", 0.6667, 0.8333, 0.4003], ["N", 0.5, 0.0, 0.4003], ["N", 0.6667, 0.3333, 0.4003], ["N", 0.8333, 0.6667, 0.4003], ["N", 0.8333, 0.1667, 0.4003], ["Ga", 0.0, 0.5, 0.3604], ["Ga", 0.1667, 0.8333, 0.3604], ["Ga", 0.0, 0.0, 0.3604], ["Ga", 0.1667, 0.3333, 0.3604], ["Ga", 0.3333, 0.6667, 0.3604], ["Ga", 0.3333, 0.1667, 0.3604], ["Ga", 0.5, 0.5, 0.3604], ["Ga", 0.6667, 0.8333, 0.3604], ["Ga", 0.5, 0.0, 0.3604], ["Ga", 0.6667, 0.3333, 0.3604], ["Ga", 0.8333, 0.6667, 0.3604], ["Ga", 0.8333, 0.1667, 0.3604], ["N", 0.1667, 0.6667, 0.3473], ["N", 0.3333, 1.0, 0.3473], ["N", 0.1667, 0.1667, 0.3473], ["N", 0.3333, 0.5, 0.3473], ["N", 0.5, 0.8333, 0.3473], ["N", 0.5, 0.3333, 0.3473], ["N", 0.6667, 0.6667, 0.3473], ["N", 0.8333, 1.0, 0.3473], ["N", 0.6667, 0.1667, 0.3473], ["N", 0.8333, 0.5, 0.3473], ["N", 0.0, 0.8333, 0.3473], ["N", 1.0, 0.3333, 0.3473], ["H", 0.3333, 1.0, 0.3265], ["H", 0.1667, 0.1667, 0.3265], ["H", 0.3333, 0.5, 0.3265], ["H", 0.5, 0.8333, 0.3265], ["H", 0.6667, 0.6667, 0.3265], ["H", 0.6667, 0.1667, 0.3265], ["H", 0.8333, 0.5, 0.3265], ["H", 0.0, 0.8333, 0.3265], ["H", 1.0, 0.3333, 0.3265], ["Ga", 0.0012, 0.4977, 0.9989], ["Ga", 0.1663, 0.8359, 0.9995], ["Ga", 0.0024, 0.0104, 0.0001], ["Ga", 0.1678, 0.3308, 0.0025], ["Ga", 0.3308, 0.6604, 0.998], ["Ga", 0.3354, 0.1662, 0.0005], ["Ga", 0.5066, 0.4984, 0.0002], ["Ga", 0.663, 0.826, 0.9982], ["Ga", 0.5024, 0.0013, 0.9998], ["Ga", 0.6646, 0.3337, 0.0061], ["Ga", 0.8398, 0.6753, 0.9987], ["Ga", 0.8288, 0.1645, 0.9994], ["N", 0.1661, 0.6673, 0.0122], ["N", 0.3347, 0.9985, 0.0127], ["N", 0.171, 0.1682, 0.0144], ["N", 0.3383, 0.4981, 0.013], ["N", 0.4968, 0.8289, 0.0116], ["N", 0.4985, 0.3296, 0.0153], ["N", 0.6716, 0.6659, 0.0132], ["N", 0.8273, 0.9959, 0.0122], ["N", 0.6673, 0.1687, 0.0146], ["N", 0.8357, 0.503, 0.0111], ["N", 0.0024, 0.8418, 0.0133], ["N", 0.9976, 0.3295, 0.0135], ["Ga", 0.1674, 0.6673, 0.0522], ["Ga", 0.3335, 0.9996, 0.0525], ["Ga", 0.1672, 0.1665, 0.0536], ["Ga", 0.3346, 0.5004, 0.0528], ["Ga", 0.4995, 0.832, 0.0519], ["Ga", 0.4984, 0.3328, 0.0543], ["Ga", 0.6678, 0.6671, 0.0526], ["Ga", 0.832, 0.9987, 0.0522], ["Ga", 0.6668, 0.1656, 0.0539], ["Ga", 0.8355, 0.5024, 0.0529], ["Ga", 0.0007, 0.835, 0.0527], ["Ga", 0.999, 0.3324, 0.0529], ["N", 0.0, 0.5, 0.066], ["N", 0.1667, 0.8333, 0.066], ["N", 0.0, 0.0, 0.066], ["N", 0.1667, 0.3333, 0.066], ["N", 0.3333, 0.6667, 0.066], ["N", 0.3333, 0.1667, 0.066], ["N", 0.5, 0.5, 0.066], ["N", 0.6667, 0.8333, 0.066], ["N", 0.5, 0.0, 0.066], ["N", 0.6667, 0.3333, 0.066], ["N", 0.8333, 0.6667, 0.066], ["N", 0.8333, 0.1667, 0.066], ["Ga", 0.0, 0.5, 0.1059], ["Ga", 0.1667, 0.8333, 0.1059], ["Ga", 0.0, 0.0, 0.1059], ["Ga", 0.1667, 0.3333, 0.1059], ["Ga", 0.3333, 0.6667, 0.1059], ["Ga", 0.3333, 0.1667, 0.1059], ["Ga", 0.5, 0.5, 0.1059], ["Ga", 0.6667, 0.8333, 0.1059], ["Ga", 0.5, 0.0, 0.1059], ["Ga", 0.6667, 0.3333, 0.1059], ["Ga", 0.8333, 0.6667, 0.1059], ["Ga", 0.8333, 0.1667, 0.1059], ["N", 0.1667, 0.6667, 0.119], ["N", 0.3333, 1.0, 0.119], ["N", 0.1667, 0.1667, 0.119], ["N", 0.3333, 0.5, 0.119], ["N", 0.5, 0.8333, 0.119], ["N", 0.5, 0.3333, 0.119], ["N", 0.6667, 0.6667, 0.119], ["N", 0.8333, 1.0, 0.119], ["N", 0.6667, 0.1667, 0.119], ["N", 0.8333, 0.5, 0.119], ["N", 0.0, 0.8333, 0.119], ["N", 1.0, 0.3333, 0.119], ["Ga", 0.1667, 0.6667, 0.1589], ["Ga", 0.3333, 1.0, 0.1589], ["Ga", 0.1667, 0.1667, 0.1589], ["Ga", 0.3333, 0.5, 0.1589], ["Ga", 0.5, 0.8333, 0.1589], ["Ga", 0.5, 0.3333, 0.1589], ["Ga", 0.6667, 0.6667, 0.1589], ["Ga", 0.8333, 1.0, 0.1589], ["Ga", 0.6667, 0.1667, 0.1589], ["Ga", 0.8333, 0.5, 0.1589], ["Ga", 0.0, 0.8333, 0.1589], ["Ga", 1.0, 0.3333, 0.1589], ["N", 0.0, 0.5, 0.172], ["N", 0.1667, 0.8333, 0.172], ["N", 0.0, 0.0, 0.172], ["N", 0.1667, 0.3333, 0.172], ["N", 0.3333, 0.6667, 0.172], ["N", 0.3333, 0.1667, 0.172], ["N", 0.5, 0.5, 0.172], ["N", 0.6667, 0.8333, 0.172], ["N", 0.5, 0.0, 0.172], ["N", 0.6667, 0.3333, 0.172], ["N", 0.8333, 0.6667, 0.172], ["N", 0.8333, 0.1667, 0.172], ["Ga", 0.0, 0.5, 0.2119], ["Ga", 0.1667, 0.8333, 0.2119], ["Ga", 0.0, 0.0, 0.2119], ["Ga", 0.1667, 0.3333, 0.2119], ["Ga", 0.3333, 0.6667, 0.2119], ["Ga", 0.3333, 0.1667, 0.2119], ["Ga", 0.5, 0.5, 0.2119], ["Ga", 0.6667, 0.8333, 0.2119], ["Ga", 0.5, 0.0, 0.2119], ["Ga", 0.6667, 0.3333, 0.2119], ["Ga", 0.8333, 0.6667, 0.2119], ["Ga", 0.8333, 0.1667, 0.2119], ["N", 0.1667, 0.6667, 0.2249], ["N", 0.3333, 1.0, 0.2249], ["N", 0.1667, 0.1667, 0.2249], ["N", 0.3333, 0.5, 0.2249], ["N", 0.5, 0.8333, 0.2249], ["N", 0.5, 0.3333, 0.2249], ["N", 0.6667, 0.6667, 0.2249], ["N", 0.8333, 1.0, 0.2249], ["N", 0.6667, 0.1667, 0.2249], ["N", 0.8333, 0.5, 0.2249], ["N", 0.0, 0.8333, 0.2249], ["N", 1.0, 0.3333, 0.2249], ["H", 0.3333, 1.0, 0.2458], ["H", 0.1667, 0.1667, 0.2458], ["H", 0.3333, 0.5, 0.2458], ["H", 0.5, 0.8333, 0.2458], ["H", 0.6667, 0.6667, 0.2458], ["H", 0.6667, 0.1667, 0.2458], ["H", 0.8333, 0.5, 0.2458], ["H", 0.0, 0.8333, 0.2458], ["H", 1.0, 0.3333, 0.2458], ["O", 0.6058, 0.0553, 0.7658], ["O", 0.8884, 0.8415, 0.8845], ["O", 0.1716, 0.1771, 0.6788], ["B", 0.467, 0.2512, 0.8058], ["B", 0.6134, 0.456, 0.6233], ["O", 0.2867, 0.6694, 0.8177], ["Si", 0.1692, 0.2527, 0.7639], ["O", 0.9216, 0.6647, 0.6482], ["O", 0.4177, 0.4491, 0.6684], ["B", 0.4382, 0.7865, 0.7145], ["O", 0.0083, 0.0405, 0.6083], ["O", 0.3007, 0.6944, 0.6067], ["O", 0.8485, 0.1638, 0.7753], ["O", 0.7669, 0.186, 0.7316], ["O", 0.8069, 0.0683, 0.8425], ["O", 0.3443, 0.1227, 0.6948], ["O", 0.9891, 0.8472, 0.8429], ["B", 0.1157, 0.2247, 0.6591], ["B", 0.042, 0.8904, 0.8172], ["O", 0.5113, 0.7375, 0.7996], ["B", 0.9879, 0.1187, 0.7213], ["B", 0.9556, 0.2474, 0.7925], ["O", 0.9506, 0.5787, 0.6893], ["O", 0.4194, 0.3397, 0.9276], ["O", 0.165, 0.1124, 0.775], ["O", 0.3242, 0.9022, 0.7509], ["B", 0.9021, 0.5503, 0.6634], ["O", 0.9093, 0.1399, 0.7023], ["B", 0.9347, 0.5039, 0.8416], ["B", 0.3388, 0.2068, 0.9381], ["B", 0.0081, 0.8811, 0.8694], ["B", 0.391, 0.641, 0.8129], ["O", 0.6501, 0.0501, 0.9236], ["B", 0.2836, 0.1599, 0.6743], ["O", 0.8793, 0.1662, 0.6091], ["B", 0.2391, 0.0782, 0.7925], ["B", 0.0681, 0.4597, 0.8739], ["O", 0.2043, 0.6768, 0.6498], ["O", 0.612, 0.8405, 0.8412], ["Si", 0.4288, 0.1116, 0.6345], ["Si", 0.4861, 0.013, 0.7423], ["O", 0.1369, 0.8431, 0.6742], ["O", 0.5531, 0.4578, 0.9672], ["B", 0.0499, 0.1957, 0.9509], ["B", 0.2433, 0.7961, 0.733], ["B", 0.0166, 0.8126, 0.9528], ["O", 0.1347, 0.9506, 0.8827], ["B", 0.8314, 0.4264, 0.6232], ["O", 0.5608, 0.0091, 0.6075], ["O", 0.7917, 0.1493, 0.9629], ["O", 0.5732, 0.5892, 0.928], ["O", 0.018, 0.0797, 0.965], ["B", 0.9792, 0.2568, 0.9052], ["O", 0.7717, 0.8161, 0.9263], ["O", 0.9624, 0.9871, 0.7266], ["B", 0.7067, 0.3266, 0.8256], ["B", 0.6519, 0.7185, 0.9402], ["O", 0.5237, 0.4739, 0.6081], ["O", 0.9279, 0.2781, 0.818], ["O", 0.4903, 0.1543, 0.7324], ["B", 0.1479, 0.9857, 0.9098], ["Si", 0.0289, 0.744, 0.6984], ["O", 0.6395, 0.6411, 0.6828], ["O", 0.5754, 0.534, 0.7977], ["O", 0.3332, 0.943, 0.6362], ["O", 0.761, 0.8502, 0.8058], ["O", 0.4865, 0.7055, 0.7037], ["O", 0.1879, 0.3615, 0.6503], ["O", 0.8485, 0.1876, 0.8949], ["B", 0.7975, 0.1585, 0.7058], ["B", 0.4145, 0.1957, 0.7172], ["O", 0.5371, 0.0325, 0.9639], ["O", 0.6308, 0.484, 0.6503], ["O", 0.0913, 0.7946, 0.616], ["O", 0.1362, 0.3326, 0.963], ["O", 0.6653, 0.9625, 0.8821], ["B", 0.4524, 0.4575, 0.8116], ["O", 0.7187, 0.1589, 0.6847], ["O", 0.8421, 0.6955, 0.6061], ["B", 0.8823, 0.8408, 0.9121], ["O", 0.9433, 0.4504, 0.8664], ["O", 0.6049, 0.2963, 0.8071], ["O", 0.02, 0.1915, 0.924], ["O", 0.5717, 0.1596, 0.6512], ["O", 0.989, 0.1404, 0.6484], ["O", 0.9077, 0.781, 0.7031], ["O", 0.4089, 0.3221, 0.8185], ["B", 0.1768, 0.6033, 0.8351], ["O", 0.0535, 0.5976, 0.828], ["O", 0.6152, 0.7576, 0.9634], ["B", 0.6183, 0.7266, 0.6999], ["B", 0.6474, 0.1002, 0.6613], ["B", 0.3219, 0.4673, 0.6545], ["B", 0.7425, 0.1366, 0.7576], ["B", 0.5603, 0.5283, 0.6671], ["O", 0.701, 0.4033, 0.6114], ["O", 0.2544, 0.1006, 0.9192], ["O", 0.2794, 0.5815, 0.9635], ["O", 0.3823, 0.139, 0.7902], ["O", 0.8083, 0.4622, 0.8295], ["O", 0.9589, 0.8324, 0.795], ["O", 0.0284, 0.4773, 0.9623], ["O", 0.7089, 0.2156, 0.8381], ["B", 0.8226, 0.7922, 0.7907], ["B", 0.2878, 0.6505, 0.6326], ["O", 0.4093, 0.3128, 0.7239], ["O", 0.3738, 0.5138, 0.8201], ["O", 0.33, 0.3821, 0.7624], ["O", 0.7557, 0.6995, 0.7699], ["O", 0.3335, 0.1706, 0.6485], ["B", 0.866, 0.8659, 0.714], ["B", 0.9454, 0.7164, 0.6225], ["O", 0.6549, 0.855, 0.6111], ["O", 0.5207, 0.9272, 0.7189], ["O", 0.3622, 0.5929, 0.6427], ["O", 0.0182, 0.8815, 0.9257], ["O", 0.5673, 0.511, 0.7489], ["B", 0.6207, 0.9479, 0.6221], ["B", 0.5125, 0.4621, 0.9412], ["B", 0.6299, 0.811, 0.8148], ["O", 0.2974, 0.7227, 0.7202], ["O", 0.112, 0.7674, 0.7267], ["B", 0.7249, 0.0678, 0.901], ["O", 0.8887, 0.7217, 0.9622], ["O", 0.0763, 0.3847, 0.8951], ["O", 0.4435, 0.1703, 0.6035], ["O", 0.3312, 0.1715, 0.9641], ["B", 0.1486, 0.4744, 0.9606], ["O", 0.0922, 0.3013, 0.7858], ["B", 0.955, 0.1139, 0.6211], ["B", 0.813, 0.1864, 0.8334], ["B", 0.4362, 0.4002, 0.7453], ["O", 0.143, 0.8523, 0.9625], ["B", 0.6291, 0.5817, 0.7724], ["O", 0.7292, 0.8337, 0.713], ["B", 0.6962, 0.9579, 0.8557], ["Si", 0.1888, 0.8133, 0.6453], ["O", 0.1787, 0.9874, 0.8136], ["O", 0.1862, 0.5436, 0.859], ["B", 0.6618, 0.0789, 0.9511], ["O", 0.8433, 0.4238, 0.6509], ["O", 0.9406, 0.4587, 0.6071], ["O", 0.0927, 0.2288, 0.7349], ["O", 0.6492, 0.988, 0.6494]]}, "structure_after_r2scan": {"lattice_angstrom": [[9.567, 5.524, 0.0], [-9.567, 5.524, 0.0], [0.0, 0.0, 49.029]], "sites_fractional": [["Ga", 0.9911, 0.4941, 0.5712], ["Ga", 0.1614, 0.8262, 0.5732], ["Ga", 0.998, 0.9999, 0.572], ["Ga", 0.1678, 0.3317, 0.5667], ["Ga", 0.3334, 0.6699, 0.5716], ["Ga", 0.3446, 0.1647, 0.5737], ["Ga", 0.5065, 0.4982, 0.5721], ["Ga", 0.6643, 0.8358, 0.5745], ["Ga", 0.5062, 0.9998, 0.5731], ["Ga", 0.6671, 0.3361, 0.572], ["Ga", 0.833, 0.671, 0.5698], ["Ga", 0.8374, 0.1622, 0.5741], ["N", 0.1593, 0.6614, 0.5593], ["N", 0.3316, 0.991, 0.5607], ["N", 0.1752, 0.1671, 0.5602], ["N", 0.3369, 0.5009, 0.5606], ["N", 0.4993, 0.832, 0.5584], ["N", 0.5013, 0.331, 0.558], ["N", 0.6649, 0.6705, 0.5593], ["N", 0.8314, 0.9969, 0.5585], ["N", 0.6745, 0.1729, 0.5601], ["N", 0.8303, 0.5023, 0.5578], ["N", 0.0048, 0.8376, 0.5588], ["N", 0.0014, 0.332, 0.5587], ["Ga", 0.1653, 0.6665, 0.5195], ["Ga", 0.3332, 0.998, 0.5202], ["Ga", 0.1682, 0.1651, 0.5193], ["Ga", 0.3355, 0.5018, 0.5192], ["Ga", 0.5012, 0.834, 0.5194], ["Ga", 0.5005, 0.3328, 0.519], ["Ga", 0.6664, 0.6685, 0.5196], ["Ga", 0.832, 0.9991, 0.5196], ["Ga", 0.6682, 0.1679, 0.5201], ["Ga", 0.8322, 0.4999, 0.5188], ["Ga", 0.0013, 0.8342, 0.5192], ["Ga", 0.9982, 0.3326, 0.5188], ["N", 0.0, 0.5, 0.5062], ["N", 0.1667, 0.8333, 0.5062], ["N", 0.0, 0.0, 0.5062], ["N", 0.1667, 0.3333, 0.5062], ["N", 0.3333, 0.6667, 0.5062], ["N", 0.3333, 0.1667, 0.5062], ["N", 0.5, 0.5, 0.5062], ["N", 0.6667, 0.8333, 0.5062], ["N", 0.5, 0.0, 0.5062], ["N", 0.6667, 0.3333, 0.5062], ["N", 0.8333, 0.6667, 0.5062], ["N", 0.8333, 0.1667, 0.5062], ["Ga", 0.0, 0.5, 0.4663], ["Ga", 0.1667, 0.8333, 0.4663], ["Ga", 0.0, 0.0, 0.4663], ["Ga", 0.1667, 0.3333, 0.4663], ["Ga", 0.3333, 0.6667, 0.4663], ["Ga", 0.3333, 0.1667, 0.4663], ["Ga", 0.5, 0.5, 0.4663], ["Ga", 0.6667, 0.8333, 0.4663], ["Ga", 0.5, 0.0, 0.4663], ["Ga", 0.6667, 0.3333, 0.4663], ["Ga", 0.8333, 0.6667, 0.4663], ["Ga", 0.8333, 0.1667, 0.4663], ["N", 0.1667, 0.6667, 0.4533], ["N", 0.3333, 1.0, 0.4533], ["N", 0.1667, 0.1667, 0.4533], ["N", 0.3333, 0.5, 0.4533], ["N", 0.5, 0.8333, 0.4533], ["N", 0.5, 0.3333, 0.4533], ["N", 0.6667, 0.6667, 0.4533], ["N", 0.8333, 1.0, 0.4533], ["N", 0.6667, 0.1667, 0.4533], ["N", 0.8333, 0.5, 0.4533], ["N", 0.0, 0.8333, 0.4533], ["N", 1.0, 0.3333, 0.4533], ["Ga", 0.1667, 0.6667, 0.4134], ["Ga", 0.3333, 1.0, 0.4134], ["Ga", 0.1667, 0.1667, 0.4134], ["Ga", 0.3333, 0.5, 0.4134], ["Ga", 0.5, 0.8333, 0.4134], ["Ga", 0.5, 0.3333, 0.4134], ["Ga", 0.6667, 0.6667, 0.4134], ["Ga", 0.8333, 1.0, 0.4134], ["Ga", 0.6667, 0.1667, 0.4134], ["Ga", 0.8333, 0.5, 0.4134], ["Ga", 0.0, 0.8333, 0.4134], ["Ga", 1.0, 0.3333, 0.4134], ["N", 0.0, 0.5, 0.4003], ["N", 0.1667, 0.8333, 0.4003], ["N", 0.0, 0.0, 0.4003], ["N", 0.1667, 0.3333, 0.4003], ["N", 0.3333, 0.6667, 0.4003], ["N", 0.3333, 0.1667, 0.4003], ["N", 0.5, 0.5, 0.4003], ["N", 0.6667, 0.8333, 0.4003], ["N", 0.5, 0.0, 0.4003], ["N", 0.6667, 0.3333, 0.4003], ["N", 0.8333, 0.6667, 0.4003], ["N", 0.8333, 0.1667, 0.4003], ["Ga", 0.0, 0.5, 0.3604], ["Ga", 0.1667, 0.8333, 0.3604], ["Ga", 0.0, 0.0, 0.3604], ["Ga", 0.1667, 0.3333, 0.3604], ["Ga", 0.3333, 0.6667, 0.3604], ["Ga", 0.3333, 0.1667, 0.3604], ["Ga", 0.5, 0.5, 0.3604], ["Ga", 0.6667, 0.8333, 0.3604], ["Ga", 0.5, 0.0, 0.3604], ["Ga", 0.6667, 0.3333, 0.3604], ["Ga", 0.8333, 0.6667, 0.3604], ["Ga", 0.8333, 0.1667, 0.3604], ["N", 0.1667, 0.6667, 0.3473], ["N", 0.3333, 1.0, 0.3473], ["N", 0.1667, 0.1667, 0.3473], ["N", 0.3333, 0.5, 0.3473], ["N", 0.5, 0.8333, 0.3473], ["N", 0.5, 0.3333, 0.3473], ["N", 0.6667, 0.6667, 0.3473], ["N", 0.8333, 1.0, 0.3473], ["N", 0.6667, 0.1667, 0.3473], ["N", 0.8333, 0.5, 0.3473], ["N", 0.0, 0.8333, 0.3473], ["N", 1.0, 0.3333, 0.3473], ["H", 0.3333, 1.0, 0.3265], ["H", 0.1667, 0.1667, 0.3265], ["H", 0.3333, 0.5, 0.3265], ["H", 0.5, 0.8333, 0.3265], ["H", 0.6667, 0.6667, 0.3265], ["H", 0.6667, 0.1667, 0.3265], ["H", 0.8333, 0.5, 0.3265], ["H", 0.0, 0.8333, 0.3265], ["H", 1.0, 0.3333, 0.3265], ["Ga", 0.0, 0.4984, 0.999], ["Ga", 0.1642, 0.837, 0.999], ["Ga", 0.0008, 0.0118, 1.0], ["Ga", 0.1667, 0.3319, 0.0022], ["Ga", 0.3303, 0.6618, 0.998], ["Ga", 0.334, 0.1676, 0.0003], ["Ga", 0.5049, 0.4994, 0.0002], ["Ga", 0.6605, 0.8266, 0.9986], ["Ga", 0.5007, 0.0022, 0.0002], ["Ga", 0.6638, 0.3343, 0.0059], ["Ga", 0.8384, 0.6762, 0.9988], ["Ga", 0.827, 0.165, 0.9996], ["N", 0.1651, 0.6688, 0.012], ["N", 0.3326, 0.9995, 0.0125], ["N", 0.1698, 0.1696, 0.0143], ["N", 0.3367, 0.499, 0.0129], ["N", 0.495, 0.8299, 0.012], ["N", 0.4979, 0.3307, 0.0151], ["N", 0.6703, 0.6666, 0.0133], ["N", 0.826, 0.9966, 0.0123], ["N", 0.666, 0.1696, 0.0148], ["N", 0.8349, 0.5039, 0.0112], ["N", 0.0013, 0.8431, 0.0132], ["N", 0.9967, 0.3302, 0.0135], ["Ga", 0.1673, 0.6678, 0.052], ["Ga", 0.333, 0.9996, 0.0524], ["Ga", 0.167, 0.1668, 0.0534], ["Ga", 0.3342, 0.5004, 0.0527], ["Ga", 0.499, 0.8322, 0.0521], ["Ga", 0.4982, 0.3328, 0.0541], ["Ga", 0.6677, 0.6672, 0.0526], ["Ga", 0.8319, 0.9988, 0.0523], ["Ga", 0.6667, 0.1658, 0.0539], ["Ga", 0.8354, 0.5024, 0.0528], ["Ga", 0.0006, 0.8353, 0.0526], ["Ga", 0.999, 0.3325, 0.0529], ["N", 0.0, 0.5, 0.066], ["N", 0.1667, 0.8333, 0.066], ["N", 0.0, 0.0, 0.066], ["N", 0.1667, 0.3333, 0.066], ["N", 0.3333, 0.6667, 0.066], ["N", 0.3333, 0.1667, 0.066], ["N", 0.5, 0.5, 0.066], ["N", 0.6667, 0.8333, 0.066], ["N", 0.5, 0.0, 0.066], ["N", 0.6667, 0.3333, 0.066], ["N", 0.8333, 0.6667, 0.066], ["N", 0.8333, 0.1667, 0.066], ["Ga", 0.0, 0.5, 0.1059], ["Ga", 0.1667, 0.8333, 0.1059], ["Ga", 0.0, 0.0, 0.1059], ["Ga", 0.1667, 0.3333, 0.1059], ["Ga", 0.3333, 0.6667, 0.1059], ["Ga", 0.3333, 0.1667, 0.1059], ["Ga", 0.5, 0.5, 0.1059], ["Ga", 0.6667, 0.8333, 0.1059], ["Ga", 0.5, 0.0, 0.1059], ["Ga", 0.6667, 0.3333, 0.1059], ["Ga", 0.8333, 0.6667, 0.1059], ["Ga", 0.8333, 0.1667, 0.1059], ["N", 0.1667, 0.6667, 0.119], ["N", 0.3333, 1.0, 0.119], ["N", 0.1667, 0.1667, 0.119], ["N", 0.3333, 0.5, 0.119], ["N", 0.5, 0.8333, 0.119], ["N", 0.5, 0.3333, 0.119], ["N", 0.6667, 0.6667, 0.119], ["N", 0.8333, 1.0, 0.119], ["N", 0.6667, 0.1667, 0.119], ["N", 0.8333, 0.5, 0.119], ["N", 0.0, 0.8333, 0.119], ["N", 1.0, 0.3333, 0.119], ["Ga", 0.1667, 0.6667, 0.1589], ["Ga", 0.3333, 1.0, 0.1589], ["Ga", 0.1667, 0.1667, 0.1589], ["Ga", 0.3333, 0.5, 0.1589], ["Ga", 0.5, 0.8333, 0.1589], ["Ga", 0.5, 0.3333, 0.1589], ["Ga", 0.6667, 0.6667, 0.1589], ["Ga", 0.8333, 1.0, 0.1589], ["Ga", 0.6667, 0.1667, 0.1589], ["Ga", 0.8333, 0.5, 0.1589], ["Ga", 0.0, 0.8333, 0.1589], ["Ga", 1.0, 0.3333, 0.1589], ["N", 0.0, 0.5, 0.172], ["N", 0.1667, 0.8333, 0.172], ["N", 0.0, 0.0, 0.172], ["N", 0.1667, 0.3333, 0.172], ["N", 0.3333, 0.6667, 0.172], ["N", 0.3333, 0.1667, 0.172], ["N", 0.5, 0.5, 0.172], ["N", 0.6667, 0.8333, 0.172], ["N", 0.5, 0.0, 0.172], ["N", 0.6667, 0.3333, 0.172], ["N", 0.8333, 0.6667, 0.172], ["N", 0.8333, 0.1667, 0.172], ["Ga", 0.0, 0.5, 0.2119], ["Ga", 0.1667, 0.8333, 0.2119], ["Ga", 0.0, 0.0, 0.2119], ["Ga", 0.1667, 0.3333, 0.2119], ["Ga", 0.3333, 0.6667, 0.2119], ["Ga", 0.3333, 0.1667, 0.2119], ["Ga", 0.5, 0.5, 0.2119], ["Ga", 0.6667, 0.8333, 0.2119], ["Ga", 0.5, 0.0, 0.2119], ["Ga", 0.6667, 0.3333, 0.2119], ["Ga", 0.8333, 0.6667, 0.2119], ["Ga", 0.8333, 0.1667, 0.2119], ["N", 0.1667, 0.6667, 0.2249], ["N", 0.3333, 1.0, 0.2249], ["N", 0.1667, 0.1667, 0.2249], ["N", 0.3333, 0.5, 0.2249], ["N", 0.5, 0.8333, 0.2249], ["N", 0.5, 0.3333, 0.2249], ["N", 0.6667, 0.6667, 0.2249], ["N", 0.8333, 1.0, 0.2249], ["N", 0.6667, 0.1667, 0.2249], ["N", 0.8333, 0.5, 0.2249], ["N", 0.0, 0.8333, 0.2249], ["N", 1.0, 0.3333, 0.2249], ["H", 0.3333, 1.0, 0.2458], ["H", 0.1667, 0.1667, 0.2458], ["H", 0.3333, 0.5, 0.2458], ["H", 0.5, 0.8333, 0.2458], ["H", 0.6667, 0.6667, 0.2458], ["H", 0.6667, 0.1667, 0.2458], ["H", 0.8333, 0.5, 0.2458], ["H", 0.0, 0.8333, 0.2458], ["H", 1.0, 0.3333, 0.2458], ["O", 0.605, 0.0439, 0.7656], ["O", 0.8703, 0.8497, 0.8856], ["O", 0.1597, 0.1619, 0.6818], ["B", 0.4588, 0.2667, 0.8086], ["B", 0.6108, 0.4442, 0.6232], ["O", 0.2976, 0.7047, 0.8229], ["Si", 0.1657, 0.249, 0.7634], ["O", 0.9176, 0.652, 0.6483], ["O", 0.4087, 0.439, 0.6678], ["B", 0.4384, 0.7877, 0.7108], ["O", 0.0069, 0.0241, 0.6082], ["O", 0.3095, 0.7033, 0.6064], ["O", 0.8395, 0.1782, 0.7788], ["O", 0.7734, 0.1833, 0.7326], ["O", 0.8166, 0.0895, 0.8436], ["O", 0.3309, 0.1077, 0.6987], ["O", 0.9649, 0.8605, 0.8429], ["B", 0.1048, 0.2034, 0.6607], ["B", 0.0261, 0.8982, 0.8176], ["O", 0.5072, 0.7594, 0.7993], ["B", 0.9813, 0.1063, 0.7206], ["B", 0.9582, 0.2586, 0.7935], ["O", 0.9488, 0.5666, 0.6893], ["O", 0.4041, 0.3428, 0.9277], ["O", 0.1732, 0.1164, 0.7753], ["O", 0.3244, 0.8874, 0.7507], ["B", 0.8997, 0.5384, 0.6634], ["O", 0.9025, 0.1289, 0.7018], ["B", 0.9403, 0.5189, 0.8433], ["B", 0.3274, 0.2093, 0.9383], ["B", 0.9879, 0.8927, 0.8695], ["B", 0.3887, 0.6663, 0.8135], ["O", 0.6466, 0.0559, 0.924], ["B", 0.2711, 0.1429, 0.6778], ["O", 0.8908, 0.1625, 0.6093], ["B", 0.2377, 0.082, 0.795], ["B", 0.0711, 0.4729, 0.876], ["O", 0.2065, 0.6676, 0.6493], ["O", 0.6145, 0.866, 0.8401], ["Si", 0.4198, 0.1051, 0.6363], ["Si", 0.4849, 0.0026, 0.7424], ["O", 0.1349, 0.8303, 0.6743], ["O", 0.5443, 0.4586, 0.9668], ["B", 0.0446, 0.1973, 0.9508], ["B", 0.2428, 0.7886, 0.7316], ["B", 0.0093, 0.8137, 0.9526], ["O", 0.1157, 0.9641, 0.8822], ["B", 0.83, 0.417, 0.623], ["O", 0.5683, 0.0181, 0.6075], ["O", 0.7884, 0.153, 0.9633], ["O", 0.5591, 0.5919, 0.9282], ["O", 0.013, 0.0818, 0.965], ["B", 0.9759, 0.2667, 0.9062], ["O", 0.7612, 0.818, 0.9283], ["O", 0.9569, 0.9746, 0.7254], ["B", 0.7093, 0.3443, 0.827], ["B", 0.6381, 0.7195, 0.9409], ["O", 0.5291, 0.4732, 0.6078], ["O", 0.9422, 0.2984, 0.8192], ["O", 0.4869, 0.1459, 0.7348], ["B", 0.132, 0.9919, 0.9096], ["Si", 0.0256, 0.7322, 0.6984], ["O", 0.6339, 0.6316, 0.6803], ["O", 0.5607, 0.5477, 0.7953], ["O", 0.3328, 0.9359, 0.6368], ["O", 0.7573, 0.8753, 0.8033], ["O", 0.486, 0.7101, 0.6981], ["O", 0.1747, 0.3383, 0.651], ["O", 0.8448, 0.2047, 0.8962], ["B", 0.7954, 0.1537, 0.7063], ["B", 0.4129, 0.1888, 0.7194], ["O", 0.5337, 0.0343, 0.9644], ["O", 0.6194, 0.4617, 0.6505], ["O", 0.0901, 0.7853, 0.6166], ["O", 0.1327, 0.3338, 0.9628], ["O", 0.6669, 0.9785, 0.8819], ["B", 0.4374, 0.4734, 0.8091], ["O", 0.7147, 0.1586, 0.686], ["O", 0.8418, 0.6888, 0.6064], ["B", 0.8695, 0.8455, 0.9131], ["O", 0.9455, 0.4579, 0.8674], ["O", 0.5973, 0.3241, 0.8126], ["O", 0.0108, 0.1926, 0.9241], ["O", 0.5642, 0.1551, 0.6526], ["O", 0.9824, 0.1125, 0.6491], ["O", 0.9027, 0.7671, 0.7025], ["O", 0.3915, 0.3383, 0.8164], ["B", 0.1848, 0.6303, 0.8393], ["O", 0.0607, 0.6215, 0.8316], ["O", 0.6006, 0.7556, 0.9644], ["B", 0.6153, 0.7224, 0.6963], ["B", 0.6445, 0.1001, 0.6623], ["B", 0.3085, 0.4466, 0.6531], ["B", 0.7421, 0.1358, 0.7587], ["B", 0.5513, 0.5142, 0.6661], ["O", 0.6991, 0.3928, 0.6112], ["O", 0.2396, 0.1038, 0.9196], ["O", 0.2755, 0.5829, 0.9635], ["O", 0.3813, 0.1421, 0.7959], ["O", 0.8163, 0.4781, 0.8305], ["O", 0.947, 0.8411, 0.795], ["O", 0.0245, 0.4782, 0.9623], ["O", 0.7147, 0.2304, 0.8368], ["B", 0.8135, 0.8083, 0.7893], ["B", 0.2857, 0.6412, 0.631], ["O", 0.4233, 0.3152, 0.724], ["O", 0.3599, 0.5318, 0.8173], ["O", 0.3227, 0.3821, 0.7596], ["O", 0.7449, 0.7153, 0.7687], ["O", 0.3208, 0.1537, 0.6521], ["B", 0.8609, 0.8541, 0.7126], ["B", 0.9441, 0.708, 0.6229], ["O", 0.658, 0.8601, 0.6113], ["O", 0.5221, 0.9255, 0.7177], ["O", 0.3439, 0.563, 0.6379], ["O", 0.0069, 0.8842, 0.9258], ["O", 0.5574, 0.5297, 0.7465], ["B", 0.6246, 0.9538, 0.6223], ["B", 0.5, 0.4642, 0.9412], ["B", 0.628, 0.8362, 0.8135], ["O", 0.2975, 0.7233, 0.7161], ["O", 0.1094, 0.7581, 0.7268], ["B", 0.7231, 0.0812, 0.9013], ["O", 0.8824, 0.7212, 0.9622], ["O", 0.0773, 0.3955, 0.8972], ["O", 0.4301, 0.1685, 0.6061], ["O", 0.3262, 0.1727, 0.964], ["B", 0.145, 0.4761, 0.9603], ["O", 0.0895, 0.2982, 0.7852], ["B", 0.9558, 0.0984, 0.6214], ["B", 0.8237, 0.2069, 0.8337], ["B", 0.434, 0.407, 0.7435], ["O", 0.1363, 0.8533, 0.9621], ["B", 0.6173, 0.5981, 0.7703], ["O", 0.7253, 0.825, 0.7104], ["B", 0.7008, 0.9789, 0.8554], ["Si", 0.1891, 0.8038, 0.6454], ["O", 0.1654, 0.9898, 0.8153], ["O", 0.1916, 0.5644, 0.8626], ["B", 0.6585, 0.083, 0.9514], ["O", 0.8413, 0.4124, 0.6507], ["O", 0.9398, 0.4527, 0.6069], ["O", 0.0825, 0.2151, 0.7351], ["O", 0.6509, 0.9916, 0.6498]]}, "definitions": "The barrier for holes is the channel's valence edge less the insulator's, and that for electrons is the insulator's conduction edge less the channel's. By our own rule, the glass's valence edge passes over one filled level for every 20 anions, which in oxides usually puts it 0.2 to 0.7 eV under the highest, and with nitrogen can put it further. Its conduction edge passes over up to as many empty levels that are spread over fewer than ten atoms.", "run_times": ["r²SCAN and HSE06 on the channel's crystal (4 atoms): 11 s on 16 vCPUs (Intel Xeon).", "melt, quench and vibrations of the glass with PET-MAD, 6 runs (130 atoms): 2,673 to 3,858 s each on 4 vCPUs (AMD EPYC).", "r²SCAN relaxation of the glass in the DFT code, 6 runs (130 atoms): 301 to 851 s each on 16 vCPUs (AMD EPYC).", "levels of the glass in the DFT code, once with HSE06 and twice with dielectric-dependent PBE0, 6 runs (130 atoms): 257 to 444 s each on 16 vCPUs (AMD EPYC).", "melt and quench of the insulator on the channel with PET-MAD, 10 runs (312 atoms): 668 to 2,491 s each on 16 vCPUs (AMD EPYC, Intel Xeon).", "r²SCAN relaxation of the stack in the DFT code, 10 runs (402 atoms): 448 to 689 s each on 16 vCPUs (AMD EPYC, Intel Xeon)."]}